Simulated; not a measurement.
{"formula": "BaAgSnTe3", "space_group": "P2_1/m", "property": "relaxed structure and formation energy", "method": {"name": "r²SCAN+rVV10", "program": "dft"}, "notes": ["The values with spin–orbit coupling rest on a further run, with no atom moved. All the others leave it out.", "The hull is built from a list of measured and predicted phases of these elements, in the same method. Most of those were relaxed by a learned potential and then loosely by DFT, which in a few left the potential's cell as it was.", "In our tests the cohesive energies of 22 transition metals missed by 0.4 eV per atom on average, and a compound carries its elements' errors in proportion.", "The states at the Fermi level are averaged over about 0.1 eV.", "A label such as Te1 counts that element's sites, in the structure's order.", "Our list of phases has no other structure of this formula, so none was compared."], "structure": {"cell": {"a": 9.136, "b": 4.545, "c": 9.788, "beta": 104.85}, "sites": [["Ag", "2e", 0.0689, 0.25, 0.08], ["Ba", "2e", 0.1867, 0.25, 0.7541], ["Sn", "2e", 0.6633, 0.25, 0.6395], ["Te", "2e", 0.1135, 0.25, 0.3795], ["Te", "2e", 0.5544, 0.25, 0.3238], ["Te", "2e", 0.7492, 0.25, 0.9604]], "relaxed_in": "r²SCAN+rVV10", "before_relaxation": {"source": "a calculated one from the Alexandria database", "space_group": "P2_1/m", "cell": {"a": 9.376, "b": 4.56, "c": 9.943, "beta": 104.35}, "sites": [["Ag", "2e", 0.0702, 0.25, 0.0821], ["Ba", "2e", 0.1834, 0.25, 0.7503], ["Sn", "2e", 0.6623, 0.25, 0.637], ["Te", "2e", 0.114, 0.25, 0.38], ["Te", "2e", 0.555, 0.25, 0.3233], ["Te", "2e", 0.7562, 0.25, 0.962]]}}, "values": {"formation_energy_eV_per_atom": -0.789, "energy_above_hull_meV_per_atom": 56, "cohesive_energy_eV_per_atom": 3.52, "band_gap_eV": 0.0, "states_at_fermi_level_per_eV_per_atom": 0.41, "unenhanced_sommerfeld_coefficient_mJ_per_K2_per_mol_of_atoms": 0.97, "density_g_per_cm3": 6.31, "volume_Å3_per_atom": 32.74, "magnetic_order": "none", "formation_energy_with_spin_orbit_eV_per_atom": -0.785, "band_gap_with_spin_orbit_eV": 0.0, "states_at_fermi_level_with_spin_orbit_per_eV_per_atom": 0.39, "dimensions_of_bonding": 3, "is_polar": false, "nearest_neighbours_Å": {"Ag–Te": 2.85, "Sn–Te": 2.99, "Ba–Te": 3.5}, "neighbours": {"Ag": "4 Te (1 at 2.85, 1 at 2.86 and 2 at 2.90 Å), 2 Ag at 2.86 Å and 1 Ba at 3.62 Å [AgTe₄ tetrahedron, angles 102 to 120°]", "Ba": "7 Te at 3.50 to 3.55 Å and 1 Ag at 3.62 Å", "Sn": "6 Te at 2.99 to 3.10 Å [SnTe₆ octahedron, angles 83 to 95°]", "Te1": "1 Ag at 2.85 Å, 2 Sn at 3.09 Å and 3 Ba (2 at 3.54 and 1 at 3.55 Å)", "Te2": "3 Sn (1 at 2.99 and 2 at 3.10 Å) and 2 Ba at 3.50 Å", "Te3": "3 Ag (1 at 2.86 and 2 at 2.90 Å), 1 Sn at 3.04 Å and 2 Ba at 3.53 Å"}, "shortest_distances_of_other_pairs_Å": {"Ag–Sn": 3.9}, "lowest_mixture_of_other_formulas": [{"formula": "BaAg2Te2", "space_group": "Pnma", "share_of_atoms": 0.417, "formation_energy_eV_per_atom": -0.917, "structure_is_from": "the Materials Project"}, {"formula": "Ba2SnTe5", "space_group": "Pnma", "share_of_atoms": 0.333, "formation_energy_eV_per_atom": -1.176, "structure_is_from": "the Materials Project"}, {"formula": "SnTe", "space_group": "Fm-3m", "share_of_atoms": 0.25, "formation_energy_eV_per_atom": -0.283, "structure_is_from": "the Materials Project"}], "energy_above_that_mixture_meV_per_atom": 56}, "notes_on_the_results": {"notes": ["DFT reaches this structure both by itself and after a learned potential has taken the relaxation's first steps. No distortion of lower symmetry was looked for, except any that an order of spins or orbitals brings, so the crystal may be unstable against one.", "Through its 4 Te, Ag shares edges with 2 Ag, 3 Ba and 2 Sn, and corners with 2 Ag (Ag–Te–Ag 103°), 3 Ba and 1 Sn. Through its 7 Te, Ba shares faces with 2 Ba, edges with 3 Ag, 2 Ba and 4 Sn, and corners with 3 Ag and 6 Sn. Through its 6 Te, Sn shares edges with 2 Ag, 4 Ba and 4 Sn, and corners with 1 Ag and 6 Ba.", "The formation energy is relative to fcc Ag, bcc Ba, grey Sn and trigonal Te.", "No lower state came from starting with parallel spins."], "on_the_method": {"known_error": "On compounds with a large volume per atom in our tests, it missed measured formation enthalpies by 0.06 eV per atom and volumes by 1.7% on average. Its competing phases and elements may have used any of our builds. Put on one zero, their energies agreed within 0.13 meV per atom in nine of ten, but about one magnetic run in fifty ended in another state."}}, "run_times": {"relaxation_and_ground_state": ["The learned potential PET-MAD, first guess at the structure, which DFT may not use (12 atoms): 12 s on 4 vCPUs (Intel Xeon).", "r²SCAN+rVV10 single point, 2 runs (12 atoms, 30 k-points, spin-polarised): 29 to 32 s each on 4 vCPUs (Intel Xeon).", "r²SCAN+rVV10 single point, 4 runs (12 atoms): from 6 s (80 k-points, light settings) to 18 s (240 k-points) on 16 vCPUs (AMD EPYC), summing to 44 s.", "r²SCAN+rVV10 relaxation, 2 runs (12 atoms): 12 s (36 k-points, 5 steps) and 20 s (100 k-points, 8 steps) on 16 vCPUs (AMD EPYC).", "r²SCAN+rVV10 single point with band energies (12 atoms, 120 k-points, bands at 184 k-points): 18 s on 16 vCPUs (AMD EPYC).", "r²SCAN+rVV10 single point with density of states (12 atoms, 48 k-points, 384-point k-mesh for the density of states): 12 s on 16 vCPUs (AMD EPYC).", "r²SCAN+rVV10+SOC single point with density of states (12 atoms, 48 k-points, 384-point k-mesh for the density of states): 48 s on 16 vCPUs (AMD EPYC).", "Together these used 46 vCPU-minutes."]}}